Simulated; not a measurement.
{"formula": "Cr2WO6", "space_group": "P4_2/mnm", "property": "magnetic ground state among collinear orders", "method": {"name": "r²SCAN+U (U = 1 eV on Cr and 3 eV on W)", "program": "dft", "known_error": "On oxides and halides with a U in our tests, it told rightly whether a magnet has a net moment or is an antiferromagnet in 158 of 184, missed measured ordered moments by 0.3 μB on average, and gave an order to 10 of 11 that really have none."}, "notes": ["The moments are spins alone, and a site's is that within a sphere whose radius is about 0.4 of its atom's shortest bond.", "The values with spin–orbit coupling rest on a further run, with no atom moved and the spins started along c. All the others leave it out.", "In our tests on oxides, the gap in r²SCAN with a U missed measured ones by 0.5 eV on average, and was about as often too wide as too narrow."], "caution": "Some of these results are doubtful; see the notes after them.", "structure": {"cell": {"a": 4.587, "c": 8.892}, "sites": [["Cr", "4e", 0, 0, 0.3351], ["W", "2a", 0, 0, 0], ["O", "4f", 0.2989, 0.2989, 0], ["O", "8j", 0.3048, 0.3048, 0.3396]], "relaxed_in": "r²SCAN+U (U = 1 eV on Cr and 3 eV on W)", "starting_structure": "a measured one from the Crystallography Open Database"}, "values": {"magnetic_order": "antiferromagnetic", "kind_of_order_is_decided_in_this_method": true, "net_moment_μB_per_formula_unit": 0.0, "site_moments_μB": {"Cr": [2.4, -2.4]}, "with_spin_orbit": {"sizes_of_spin_moments_μB": {"Cr": 2.4}}, "without_it_on_the_same_k_points": {"sizes_of_spin_moments_μB": {"Cr": 2.4}}, "list_of_orders": [{"order": "the ground state's order (spins opposed in all of the Cr–Cr pairs at 2.96 Å and none at 3.57 Å)", "energy_meV_per_magnetic_atom": -8.8}, {"order": "spins opposed in all of the Cr–Cr pairs at 2.96 Å, half at 3.57 Å and all at 5.97 Å", "energy_meV_per_magnetic_atom": -3.8}, {"order": "spins opposed in all of the Cr–Cr pairs at 2.96 Å, half at 3.57 Å and none at 5.97 Å", "energy_meV_per_magnetic_atom": -3.6}, {"order": "spins opposed in half of the Cr–Cr pairs at 2.96 Å and half at 3.57 Å", "energy_meV_per_magnetic_atom": -1.7}, {"order": "parallel spins", "energy_meV_per_magnetic_atom": 0}]}, "measured": ["The measured magnetic order is antiferromagnetic, with ferromagnetic Cr bilayers stacked antiparallel along c, at 4 K, by neutron diffraction, on a powder (Zhu et al., arXiv:1409.1243, 2014).", "A real order can be non-collinear, or repeat over a longer distance than any of the few arrangements that are calculated."], "ground_state": {"method": "r²SCAN+U", "program": "dft", "energy_above_hull_meV_per_atom": 0}, "notes_on_the_results": {"notes": ["By their coarse meshes of k-points, the list's energies can be several meV off.", "Spins are opposed in all of the Cr–Cr pairs at 2.93 Å and in none at 3.58 Å. The spins form (001) layers 1.5 to 2.9 Å apart, two up and two down.", "This is the lowest state found from 16 collinear starts. The list's distances and energies, per Cr, are from rougher runs with fewer k-points, on the structure relaxed from parallel spins. With the two compared states relaxed and with the full k-points, this state lies 10.2 meV per Cr below parallel spins. The list leaves out further states, from −1.6 up."]}}